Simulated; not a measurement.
{"formula": "BaCaNi", "space_group": "C2/m", "property": "orbital make-up of the electronic states", "method": {"name": "r²SCAN+rVV10, with Löwdin's projections of the states", "program": "our DFT code", "known_error": "In our tests on 61 crystals, our DFT code and VASP agreed within 0.05 eV on a centre and 1 point on a share nine times in ten, but another choice of orbitals often changes a share by 10 to 60% of itself, and typically moves a centre by 0.1 eV, or by 0.3 for an early metal's d and 0.7 for a metal's p."}, "notes": ["Our DFT code projects the states on free atoms' orbitals, made orthogonal by Löwdin's method, and our own script averages over energy, so counts and shares are approximate.", "A shell's centre is the mean energy of the middle 80% of its filled states, over all its element's atoms, and its marks are the means around their 10% and 90% points. Its count includes its share of the bonds, so a formally empty shell has one too.", "Energies are from the Fermi level, and states are counted down to −12 eV, or −17 for Ba 5p. A shell may have gaps between its marks, so its centre is a mean and needn't be a level. Weight in a distant band can pull a mark far out, and the centre too.", "Densities of states are of both spins, and are converged to about 5%, except beside narrow peaks and in dips. Those at the Fermi level are averaged over about 0.1 eV, so beside a steep edge they take in its tail.", "The rest of the states lies in shells that aren't named, such as most elements' outer s, or in no orbital, as between the atoms. Most metals' empty p shells aren't projected on, so their neighbours' counts and shares take in part of that weight.", "The empty d shells of Ba and Ca are projected on for the shares, and not for the counts.", "The d shells of Ba and Ca are wide enough to take in part of the neighbours' states, so their weight at the Fermi level can be too high.", "These states are calculated without spin–orbit coupling, which would split Ba 5p."], "caution": "The crystal's structure or ground state is in some doubt; see the notes after the results.", "values": {"filled_shells": {"Ba 5p": {"electrons_per_atom": 6.0, "centre_eV": -14.09, "lower_mark_eV": -14.4, "upper_mark_eV": -13.9}, "Ni 3d": {"electrons_per_atom": 9.1, "centre_eV": -1.6, "lower_mark_eV": -2.4, "upper_mark_eV": -0.6}}, "states_at_the_fermi_level_per_eV_per_atom": 0.79, "mean_states_per_eV_per_atom_in_ranges_from_the_fermi_level": {"−1.5 to 0 eV": 1.39, "−0.3 to 0 eV": 0.9, "0 to 0.3 eV": 0.91, "0 to 1.5 eV": 1.17}, "shares_at_the_fermi_level_percent": {"Ba 5d": 35, "Ni 3d": 25, "Ca 3d": 17, "the rest": 24}, "states_at_the_fermi_level_per_eV_per_atom_of_its_element": {"Ba 5d": 0.83, "Ca 3d": 0.4, "Ni 3d": 0.59}}, "structure": {"cell": {"a": 15.255, "b": 4.107, "c": 6.751, "beta": 100.75}, "sites": [["Ba", "4i", 0.1509, 0, 0.2975], ["Ca", "4i", 0.4025, 0, 0.2048], ["Ni", "4i", 0.2388, 0, 0.9177]], "relaxed_in": "r²SCAN+rVV10", "starting_structure": "a calculated one from the Alexandria database"}, "ground_state": {"method": "r²SCAN+rVV10", "program": "our DFT code", "energy_above_hull_meV_per_atom": 88, "magnetic_order": "ferromagnetic", "kind_of_order_is_decided_in_this_method": false}, "notes_on_the_results": {"notes": ["Within 1.5 eV of the Fermi level the density of states, per eV and atom and averaged over about 0.1 eV, is highest (2.09) at −1.35 eV. It stays above half of that from −2.48 to −0.53 eV, which reaches beyond those 1.5 eV. Within 1.5 eV of the Fermi level it is lowest (0.79) at −0.05 eV.", "The remaining notes are on the crystal's structure and ground state.", "Another structure of this formula, one from Alexandria in space group P2_1/m, lies 20 meV per atom below the crystal.", "The magnetic order is undecided, since the lowest states are too close to rank with confidence. DFT often gives a metal weak moments that the real one lacks, so this one's may not be real."]}, "run_times": {"this_property": ["Our DFT code, r²SCAN+rVV10 single point with density of states, 2 runs (6 atoms, 486 k-points, 2,890-point k-mesh for the density of states, spin-polarised): 3.7 to 4.2 min each on 16 vCPUs (AMD EPYC).", "Of these, the runs added for the analysis of the shells (methods run: r²SCAN+rVV10) used 59 vCPU-minutes.", "Of these, the runs added for the analysis of the Fermi level (methods run: r²SCAN+rVV10) used 67 vCPU-minutes.", "A calculation may also rest on runs that weren't added for it."]}}